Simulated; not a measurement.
{"property": "core-level binding energies and their shifts (XPS)", "surface": "bare NiAl(110)", "species": "AsH3 (arsine), adsorbed whole. Its As is bonded to 1 Ni of the surface.", "structure_from": "r²SCAN+rVV10 in our DFT code relaxed it, after a search with a learned potential. It's the lowest structure found in which the adsorbate stays whole, but the search also met a lower product of a reaction. In that functional it lies at -0.75 eV from the clean slab and the free adsorbate.", "series": ["Core levels after adsorption of the hydrides of Ge, As, Se and Br on bare NiAl(110), changing the element", "Core levels after adsorption of the hydrides of group 15 on bare NiAl(110), changing the element", "Core levels after adsorption of the compounds MH3 on bare NiAl(110), changing the central atom M", "Core levels after adsorption of AsH3 on bare silicides and aluminides, changing the compound"], "slab": "The slab was cut from the bulk crystal, with 4 atomic layers. The lowest 2 are held at the bulk's places. Here its cell has 32 Ni, 32 Al, As and 3 H in all, on 0.92 nm², which makes 1.08 of the added species per nm².", "definition": "A binding energy is the energy that takes one electron out of that atom's core shell, with the other electrons relaxed and the nuclei held, as in the main line of an X-ray photoelectron spectrum (XPS). It counts from the Fermi level. For a shift from a gas, the clean face's work function is added. A shift is this line less the other, so that a positive one is a higher binding energy. Its initial-state part is the change in the depth of the shell's Kohn–Sham level without a hole, and its final-state part is the rest, which is negative where the hole is better screened. Satellites, multiplets and vibrations are left out.", "method": "Plane-wave PAW DFT in VASP 6.6.1, in r²SCAN, RPBE and PBEsol, all on that one structure, with a cutoff of 450 eV, real-space projectors, Gaussian smearing of 0.15 eV, a Γ-centred 3×3 mesh, and the Coulomb kernel cut off across the vacuum. The PAW files are Ni, Al_GW, As_GW and H. Each energy is the difference of two self-consistent total energies, with and without the hole (ΔSCF). The hole is spherical and has no spin, and the rest of the core is frozen. The runs have no spin. The electron goes to the Fermi level. Our own classical correction, for a charge and its mirror image with the calculated dipole, takes out the repulsion of the hole's periodic images. Charges are Bader's, from critic2, and count the hole's own. They're only a rough guide to a shift, since a hole makes its atom's basin swell, and the border between two atoms of one element moves easily. So a species' gain of Bader electrons overstates what the hole draws from the slab, most of all where its atom is bonded to the surface. A bond here is a distance within about 0.4 Å of the sum of two covalent radii.", "scale": "The calculation gives only differences, so each functional is made to match one measured line of each element, which no shift depends on: As 3d5/2 at 41.7 eV from the Fermi level in arsenic (as given by the X-Ray Data Booklet); Ni 2p3/2 at 852.8 eV from the Fermi level in NiAl (as given by Hsu et al., 1988); Al 2p3/2 at 72.7 eV from the Fermi level in aluminium (as given by Preobrajenski et al., 2021).", "known_errors": "Our lab check was on faces of metals, clean and with atoms or small molecules. r²SCAN missed 19 measured shifts of the substrate's own top atoms by 0.07 eV on average, or 20% of their mean size (RPBE by 0.06 eV and PBEsol by 0.06 eV), and by 0.1 at most, and had the right sign in 15 of the 15 of 0.2 eV or more. It missed 34 binding energies by 0.20 eV on average, or 0.05% (RPBE by 0.26 eV and PBEsol by 0.27 eV), and by 0.7 at most. In a change of those from one species or surface to another it missed by 0.29 eV, or 23% of the changes' mean size. That met our own marks. It had no case like this one, with such a species on this sort of substrate, so these values' errors may be larger. The scale of As and Al is set in a metallic crystal, and carries over to other materials less well. On such scales r²SCAN's binding energies of gases were off from measurements by -0.1 to +0.1 eV for Sn, -1.2 to -0.3 eV for Ti, -1.1 to -0.3 eV for Cr, +0.3 to +0.4 eV for Fe and +0.2 to +0.9 eV for Co (at most 0.3%), and no other element was tested. A distance between such a line and another element's has that error too, and shifts between like compounds should be surer. On the molecules by which we chose the PAW files, r²SCAN's shifts differed on average from those of all-electron PySCF, whose whole core relaxes, by 0.07 eV for As (3%; 3 molecules; 0.03 eV in the final-state part alone), 0.08 eV for Ni (8%; 3 molecules; 0.23 eV in the final-state part alone) and 0.15 eV for Al (6%; 6 molecules; 0.09 eV in the final-state part alone). In tests on Al, Cu or Ru, a line moved by 0.02 eV on average and 0.07 at most with the holes twice as far apart, at the same coverage (6 holes, in PBEsol); by 0.01 eV on average and 0.02 at most with a finer k-mesh (6 holes, in PBEsol); by 0.04 eV on average and 0.14 at most with a cutoff of 600 eV and exact projectors (6 holes, in r²SCAN). At the top of a tall species the holes' distance moved one by 0.11 eV. No thicker slab of a metal was tested. No shift of a surface species from a free molecule was checked against measurements, and such a one also has the error of the face's vacuum level. The lines are for this coverage, and include the field of the species in the other cells. In three PBEsol tests outside metals, a quarter of the coverage moved a line by 0.14 to 0.37 eV, or 14 to 27% of the species' change to the vacuum level. A line also depends on its structure: bonds 0.02 Å shorter moved one molecule's Hf 4f by 0.22 eV.", "substrate": {"about": "Its own lines are of a hole in a supercell of 128 atoms of the bulk crystal, at the slab's calculated lattice. The scales' crystals have lattices of their own, so even a pure metal's line can differ a little from the one that sets its scale.", "binding_energy_eV": {"Ni 2p3/2": {"r²SCAN": 852.87, "RPBE": 852.87, "PBEsol": 852.87}, "Al 2p3/2": {"r²SCAN": 72.42, "RPBE": 72.48, "PBEsol": 72.46}}, "clean_face's_work_function_eV": {"r²SCAN": 4.83, "RPBE": 4.62, "PBEsol": 4.81}, "work_function_with_the_species_in_r²SCAN_eV": 4.15}, "lines": [{"line": "As 3d5/2", "atom": "As1", "which_is": "As in AsH3, bonded to 3 H, and to Ni of the surface", "atoms_like_it_with_itself": 1, "bond_lengths_ang": {"H": [1.51, 1.51, 1.51], "surface Ni": [2.3]}, "height_over_the_clean_face's_outermost_heavy_atom_ang": 2.3, "binding_energy_eV": {"r²SCAN": 42.65, "RPBE": 42.6, "PBEsol": 42.55}, "shifts": [{"from": "free AsH3's As bonded to 3 H", "eV": {"r²SCAN": -1.47, "RPBE": -1.7, "PBEsol": -1.54}, "initial-state_part_in_r²SCAN_eV": 1.86, "final-state_part_in_r²SCAN_eV": -3.33}], "in_r²SCAN": {"bader_charge_without_and_with_the_hole_e": [0.75, 0.45], "species'_gain_of_bader_electrons_with_the_hole": 0.74, "correction_for_the_hole's_images_already_included_eV": -0.02}}, {"line": "Ni 2p3/2", "atom": "Ni2", "which_is": "surface Ni bonded to 6 Al and 4 Ni, and to As of the species", "atoms_like_it_with_itself": 1, "bond_lengths_ang": {"Al": [2.51, 2.52, 2.52, 2.52, 2.52, 2.52], "Ni": [2.91, 2.91, 2.91, 2.91], "species As": [2.3]}, "height_over_the_clean_face's_outermost_heavy_atom_ang": 0.0, "binding_energy_eV": {"r²SCAN": 852.98, "RPBE": 852.95, "PBEsol": 852.94}, "shifts": [{"from": "the substrate's own line", "eV": {"r²SCAN": 0.11, "RPBE": 0.08, "PBEsol": 0.07}, "initial-state_part_in_r²SCAN_eV": 0.22, "final-state_part_in_r²SCAN_eV": -0.11}], "in_r²SCAN": {"bader_charge_without_and_with_the_hole_e": [-1.39, -0.61], "correction_for_the_hole's_images_already_included_eV": 0.0}}], "agreement_of_the_functionals": {"shifts_whose_sign_they_agree_on": 1, "shifts_whose_sign_they_disagree_on": 0, "other_shifts_within_0.1_eV_of_zero_in_one_or_more": 1, "their_mean_span": "0.14 eV, or 17% of the shifts' mean size"}, "clean_face's_top_atoms'_binding_energies_in_r²SCAN_eV": ["Ni bonded to 6 Al and 4 Ni, 0.2 Å deep: 852.50", "Ni bonded to 8 Al and 6 Ni, 2.1 Å deep: 852.83"], "structure": {"about": "In Å, with z along the outward normal. The atoms with lines are numbered, and the rest of the species and the slab's nearest atoms follow.", "cell_ang": [[11.43, 0.0, 0.0], [-5.715, 8.082, 0.0], [0.0, 0.0, 20.0]], "atoms": ["As1 0.00 0.00 0.00", "Ni2 0.04 0.00 -2.30", "H -0.65 1.14 0.75", "H -0.70 -1.11 0.75", "H 1.29 -0.03 0.79", "Al 1.50 2.04 -2.37", "Al 1.46 0.00 -4.38", "Al -1.37 0.00 -4.39", "Al -1.42 -2.05 -2.38", "Al -1.42 2.04 -2.38", "Al 1.51 -2.05 -2.37", "Ni 0.04 -2.01 -4.41", "Ni 0.04 2.00 -4.41", "Ni 2.95 0.00 -2.52", "Ni -2.86 -0.01 -2.52"]}, "run_times": ["the ground state of a slab in VASP, in PBEsol and then RPBE and then r²SCAN (68 atoms): 842 s on 16 vCPUs (AMD EPYC).", "a core hole of a slab in VASP, in PBEsol and then RPBE and then r²SCAN, 2 runs (68 atoms): 673 to 772 s each on 16 vCPUs (AMD EPYC)."]}